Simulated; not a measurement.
{"formula": "In5Br3Cl2", "space_group": "C2/m", "property": "band gap", "method": {"name": "HSE06, without phonons or spin–orbit coupling, but for the values that name the coupling", "program": "dft", "known_error": "In our tests on 31 oxides and halides of Zn, Cd, Ga, In, Ge, Sn or Sb, HSE06's gap was nearly always narrower than the measured one, by 0.55 eV on average."}, "notes": ["Coordinates of k are in the reciprocal axes of the conventional cell."], "caution": "The crystal's structure or ground state is in some doubt; see the notes after the results.", "values": {"band_gap_eV": 1.47, "gap_type": "direct", "valence_top_at": "zone-boundary point k = (0.5, 0.5, −0.5)", "conduction_bottom_at": "zone-boundary point k = (0.5, 0.5, −0.5)", "least_direct_gap_eV": 1.47, "band_gap_with_spin_orbit_eV": 1.43}, "structure": {"cell": {"a": 16.343, "b": 5.487, "c": 6.724, "beta": 105.99}, "sites": [["In", "2a", 0, 0, 0], ["In", "4i", 0.1997, 0, 0.8008], ["In", "4i", 0.4071, 0, 0.6264], ["Br", "2c", 0, 0, 0.5], ["Br", "4i", 0.2019, 0, 0.2979], ["Cl", "4i", 0.4026, 0, 0.0914]], "relaxed_in": "r²SCAN+rVV10", "starting_structure": "a calculated one from the Alexandria database"}, "ground_state": {"method": "r²SCAN+rVV10", "program": "dft", "energy_above_hull_meV_per_atom": 56, "band_gap_eV": 1.2, "magnetic_order": "none"}, "notes_on_the_results": {"notes": ["The conduction bands are as low at the zone-boundary point k = (0, 0, 0.5), to within 0.01 eV.", "The gap with spin–orbit coupling is HSE06's, less the 0.04 eV that the coupling takes from the gap in r²SCAN on this structure.", "The remaining notes are on the crystal's structure and ground state.", "The crystal's relaxation moved far from the starting structure."]}, "run_times": {"this_property": ["HSE06 single point with band energies (10 atoms, 60 k-points, bands at 4 k-points): 43 s on 16 vCPUs (Intel Xeon).", "r²SCAN single point, 2 runs (10 atoms): 9 s (36 k-points) and 21 s (147 k-points) on 4 vCPUs (Intel Xeon).", "r²SCAN single point with band energies (10 atoms, 36 k-points, bands at 86 k-points): 7 s on 16 vCPUs (Intel Xeon).", "r²SCAN single point with band energies (10 atoms, 36 k-points, bands at 40 k-points): 19 s on 4 vCPUs (Intel Xeon).", "r²SCAN+SOC single point with band energies (10 atoms, 36 k-points, with a search for the band edges over many further k-points): 11 s on 16 vCPUs (Intel Xeon).", "Together these used 20 vCPU-minutes.", "Of these, the runs added for a study of the band edges with spin–orbit coupling (methods run: r²SCAN, r²SCAN+SOC) used 8.1 vCPU-minutes.", "A calculation may also rest on runs that weren't added for it."]}}